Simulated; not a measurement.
{"formula": "CuF2", "space_group": "C2/m", "property": "orbital make-up of the electronic states", "method": {"name": "r²SCAN+U (U = 3 eV on Cu), with Löwdin's projections of the states", "program": "our DFT code", "known_error": "In our tests on eleven compounds of Cr to Ni, VASP's U, which acts on other orbitals than our DFT code's, gave the d states 1 to 9 points more of the valence edge, in one made the lowest empty state another band's, and moved the d states' centre up by up to 0.4 eV and the anion's p down by up to 0.6 in the five where those were compared, while another choice of orbitals often changes a share by 10 to 60% of itself."}, "notes": ["Our DFT code projects the states on free atoms' orbitals, made orthogonal by Löwdin's method, and our own script averages over energy, so counts and shares are approximate.", "A shell's centre is the mean energy of the middle 80% of its filled states, over all its element's atoms, and its marks are the means around their 10% and 90% points. Its count includes its share of the bonds, so a formally empty shell has one too.", "What a shell has below the lowest energy that is counted, as in the 2s bands of N, O and F, is left out, so its count can be short.", "Energies are from the valence-band top, and states are counted down to −12 eV. A shell may have gaps between its marks, so its centre is a mean and needn't be a level. Weight in a distant band can pull a mark far out, and the centre too.", "The U lowers the filled states of the shell that it acts on and raises the empty ones, so these figures depend on its size.", "The shares of the highest filled and the lowest empty state are means over any states that are degenerate with them. Those within 0.3 eV can differ, since a flatter band nearby can outweigh that state.", "The rest of the states lies in shells that aren't named, such as most elements' outer s, or in no orbital, as between the atoms. Most metals' empty p shells aren't projected on, so their neighbours' counts and shares take in part of that weight.", "The remaining notes are on the crystal's structure and ground state.", "In our tests on five chlorides and bromides, the gap in r²SCAN with a U was up to 1.5 eV too narrow. We have tested no fluoride, whose gap may be several eV too narrow.", "r²SCAN+U can choose the wrong magnetic order, or give one to a crystal that really has none.", "With a U, an order of the d orbitals can distort a crystal far more than it really does."], "caution": "The crystal's structure or ground state is in some doubt; see the notes after the results.", "values": {"filled_shells": {"Cu 3d": {"electrons_per_atom": 9.1, "centre_eV": -2.71, "lower_mark_eV": -5.3, "upper_mark_eV": -0.8}, "F 2p": {"electrons_per_atom": 5.7, "centre_eV": -3.03, "lower_mark_eV": -5.3, "upper_mark_eV": -1.0}}, "shares_within_0.3_eV_of_the_valence_band_top_percent": {"Cu 3d": 57, "F 2p": 41, "the rest": 3}, "shares_within_0.3_eV_of_the_conduction_band_bottom_percent": {"Cu 3d": 78, "F 2p": 19, "the rest": 3}, "shares_of_the_highest_filled_state_percent": {"Cu 3d": 58, "F 2p": 38, "the rest": 4}, "shares_of_the_lowest_empty_state_percent": {"Cu 3d": 80, "F 2p": 16, "the rest": 4}}, "structure": {"cell": {"a": 5.63, "b": 8.285, "c": 4.418, "beta": 90.17}, "sites": [["Cu", "2a", 0, 0, 0], ["Cu", "4h", 0, 0.3275, 0.5], ["F", "4i", 0.3617, 0, 0.2675], ["F", "8j", 0.1392, 0.1648, 0.7497]], "relaxed_in": "r²SCAN+U (U = 3 eV on Cu)", "starting_structure": "a calculated one from the Alexandria database"}, "ground_state": {"method": "r²SCAN+U", "program": "our DFT code", "energy_above_hull_meV_per_atom": 26, "magnetic_order": "antiferromagnetic"}, "notes_on_the_results": {"notes": ["The remaining notes are on the crystal's structure and ground state.", "The crystal's relaxation began in space group P-31m with 9 atoms in the primitive cell, and didn't keep that symmetry.", "The crystal lies 26 meV per atom above another structure of this formula, a measured one (COD 1533167) in space group P2_1/c.", "The electrons with a U may settle in several states, and this is the lowest that a search found in this cell."]}, "run_times": {"this_property": ["Our DFT code, r²SCAN+U single point with density of states (18 atoms, 90 k-points, 910-point k-mesh for the density of states, spin-polarised): 53 s on 16 vCPUs (AMD EPYC)."]}}